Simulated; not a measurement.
{"formula": "Rb2MnSbF6", "space_group": "I4/mmm", "property": "effective masses", "method": {"name": "r²SCAN+U without spin–orbit coupling or phonons, as the bare bands' conductivity masses, averaged over each edge's carriers at 300 K", "program": "The DFT code and BoltzTraP2 26.3.1"}, "notes": ["A carrier's mass is the harmonic mean over directions.", "The distance to the next band is the least at one k-point, among the states within 0.1 eV of the edge.", "Spin–orbit coupling on its heavy atoms can change the masses markedly.", "The moments are held in their order, which a real crystal may have lost at 300 K. Another order, even of nearly the same energy, can halve or double a heavy mass.", "These masses can depend strongly on the U, and with the same U two codes differed by a quarter in one of our tests. Real carriers in such a crystal may hop as small polarons, which are left out.", "The remaining notes are on the crystal's structure and ground state.", "In our tests on five chlorides and bromides, the gap in r²SCAN with a U was up to 1.5 eV too narrow. We have tested no fluoride, whose gap may be several eV too narrow.", "r²SCAN+U can choose the wrong magnetic order, or give one to a crystal that really has none."], "caution": "Some of these results are doubtful; see the notes after them.", "structure": {"cell": {"a": 6.096, "c": 10.226}, "sites": [["Rb", "4d", 0, 0.5, 0.25], ["Mn", "2a", 0, 0, 0], ["Sb", "2b", 0, 0, 0.5], ["F", "4e", 0, 0, 0.1984], ["F", "8h", 0.2466, 0.2466, 0]], "relaxed_in": "r²SCAN+U (U = 1.7 eV on Mn)", "starting_structure": "a calculated one from the Alexandria database"}, "values": {"electron_mass_mₑ": 10, "electron_masses_by_direction_mₑ": {"in the ab plane": 9.0, "along c": 14}, "electron_density_of_states_mass_mₑ": 9.8, "effective_density_of_conduction_states_at_300_K_per_cm3": 7.6e+20, "distance_to_the_next_conduction_band_of_its_spin_eV": 1.2, "hole_mass_mₑ": 7.9, "hole_masses_by_direction_mₑ": {"in the ab plane": 24, "along c": 3.4}, "hole_density_of_states_mass_mₑ": 12, "effective_density_of_valence_states_at_300_K_per_cm3": 1.1e+21, "distance_to_the_next_valence_band_of_its_spin_eV": 0.28}, "ground_state": {"method": "r²SCAN+U", "program": "dft", "energy_above_hull_meV_per_atom": 227, "magnetic_order": "antiferromagnetic", "kind_of_order_is_decided_in_this_method": false}, "notes_on_the_results": {"notes": ["The magnetic cell is twice as large as the crystal's primitive cell. That folds the bands, so the next band can be the same one, brought from another wavevector.", "The remaining notes are on the crystal's structure and ground state.", "The crystal's relaxation moved far from the starting structure.", "The magnetic order is undecided, since the orders that were compared may have ended in different structures or states.", "Against the structure on which the magnetic orders were first compared, the lowest one's relaxation strains the crystal by up to 10.9% and shifts atoms by up to 0.24 Å."], "on_the_method": {"known_error": "We have no test on magnets or on bands as narrow as its electrons' and holes', whose masses depend strongly on the functional and the U, and whose real carriers often hop as small polarons."}}, "run_times": {"this_property": ["r²SCAN+U single point with band energies, 4 runs (20 atoms, 100 k-points, spin-polarised): from 18 s (bands at 24 k-points) to 1.7 min (bands at 320 k-points) on 16 vCPUs (Intel Xeon), summing to 4.5 min.", "BoltzTraP2, band interpolation and Boltzmann transport (20 atoms, 6 bands, 108 irreducible k-points): 4 s on 4 vCPUs (AMD EPYC).", "Together these used 72 vCPU-minutes."]}}